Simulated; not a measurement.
{"formula": "Zn2SnO4", "space_group": "Imma", "property": "Raman spectrum", "method": {"name": "harmonic modes at Γ, from force constants, Born charges and Raman tensors by perturbation theory in r²SCAN, with Placzek's formula for a powder's areas at 532 nm and 300 K, off resonance", "program": "The DFT code, with our own scripts for the modes, their symmetries and their areas", "known_error": "In our tests on 40 insulators, half of 110 measured Raman lines were met within 1.4%, and nine in ten within 7%; the line of largest area was the one that is measured strongest in 8 of 10 crystals (whose spectra we took from memory), and no efficiency was set against a measured one."}, "notes": ["Strongest means of largest area. Widths aren't calculated, and a narrow line may stand taller.", "Only a few kinds of bond are examined in naming a mode's motion, so it may also stretch others.", "The values leave out spin–orbit coupling.", "The remaining notes are on the crystal's structure and ground state.", "The gap of an oxide of Zn, Cd, In or tetravalent Sn in r²SCAN is often half the real one."], "caution": "Some of these results are doubtful; see the notes after them.", "structure": {"cell": {"a": 5.996, "b": 6.236, "c": 8.672}, "sites": [["Zn", "4c", 0.25, 0.25, 0.25], ["Zn", "4e", 0, 0.25, 0.641], ["Sn", "4a", 0, 0, 0], ["O", "8h", 0, 0.0168, 0.2348], ["O", "8i", 0.2332, 0.25, 0.0008]], "relaxed_in": "r²SCAN", "starting_structure": "a calculated one from the Materials Project"}, "values": {"lines_allowed_by_symmetry": 15, "strongest_line_cm-1": 648, "strongest_line_percent_of_area": 58, "strongest_line_efficiency_1e-9_per_cm_per_sr": 160, "total_efficiency_1e-9_per_cm_per_sr": 270, "lines": [{"frequency_cm-1": 162, "symmetry": "B3g", "area_percent_of_strongest": "<1", "kinetic_energy_and_motion": "Zn 88%"}, {"frequency_cm-1": 163, "symmetry": "Ag", "area_percent_of_strongest": 7, "kinetic_energy_and_motion": "Zn 88%"}, {"frequency_cm-1": 168, "symmetry": "B2g", "area_percent_of_strongest": 1, "kinetic_energy_and_motion": "Zn 93%"}, {"frequency_cm-1": 254, "symmetry": "B1g", "area_percent_of_strongest": 2, "kinetic_energy_and_motion": "O 100%; stretches Zn–O"}, {"frequency_cm-1": 275, "symmetry": "B2g", "area_percent_of_strongest": "<1", "kinetic_energy_and_motion": "O 94%; stretches Zn–O"}, {"frequency_cm-1": 308, "symmetry": "Ag", "area_percent_of_strongest": 3, "kinetic_energy_and_motion": "O 89%; stretches Zn–O"}, {"frequency_cm-1": 353, "symmetry": "B3g", "area_percent_of_strongest": "<1", "kinetic_energy_and_motion": "O 91%; stretches Zn–O"}, {"frequency_cm-1": 406, "symmetry": "B1g", "area_percent_of_strongest": "<1", "kinetic_energy_and_motion": "O 100%; stretches Sn–O"}, {"frequency_cm-1": 439, "symmetry": "B2g", "area_percent_of_strongest": "<1", "kinetic_energy_and_motion": "O 99%"}, {"frequency_cm-1": 442, "symmetry": "B3g", "area_percent_of_strongest": 1, "kinetic_energy_and_motion": "O 97%; stretches Sn–O and Zn–O"}, {"frequency_cm-1": 481, "symmetry": "Ag", "area_percent_of_strongest": 11, "kinetic_energy_and_motion": "O 99%; stretches Sn–O and Zn–O"}, {"frequency_cm-1": 504, "symmetry": "B2g", "area_percent_of_strongest": "<1", "kinetic_energy_and_motion": "O 100%; stretches Zn–O"}, {"frequency_cm-1": 539, "symmetry": "Ag", "area_percent_of_strongest": 43, "kinetic_energy_and_motion": "O 100%; stretches Zn–O"}, {"frequency_cm-1": 607, "symmetry": "B3g", "area_percent_of_strongest": "<1", "kinetic_energy_and_motion": "O 100%; stretches Sn–O"}, {"frequency_cm-1": 648, "symmetry": "Ag", "area_percent_of_strongest": 100, "kinetic_energy_and_motion": "O 100%; stretches Zn–O and Sn–O"}], "optical_modes_by_where_symmetry_allows_them": {"Raman": "5Ag + 2B1g + 4B2g + 4B3g", "infrared": "8B1u + 6B2u + 6B3u", "neither Raman nor infrared": "4Au"}, "mean_electronic_permittivity": 4.08}, "measured": ["Measured on Zn2SnO4 (Fd-3m): electronic permittivity 4.06 (film, optical reflectance)."], "ground_state": {"method": "r²SCAN", "program": "dft", "energy_above_hull_meV_per_atom": 19, "magnetic_order": "none"}, "notes_on_the_results": {"notes": ["In the vibration at 648 cm⁻¹, with the largest move of an atom taken as 0.1 Å, the first-order changes of length include −0.03 to +0.10 Å for Zn–O (1.98 to 2.16 Å long, and changing most at 2.02) and −0.07 to −0.06 Å for Sn–O (2.04 to 2.09 Å long, and changing most at 2.04).", "With a least direct gap of only 1.58 eV in r²SCAN, the Raman strengths are rough, and in our test a gap of 1.2 eV gave ZnO the wrong strongest line. They grow fast as a gap narrows, so any error in the gap shows in them, and a laser of 2.33 eV that is near the real gap, or above it, gives other strengths, by resonance.", "A separate calculation of its harmonic spectrum, by frozen waves, found no imaginary mode at its own wavevectors.", "The remaining notes are on the crystal's structure and ground state.", "Learned potentials relaxed some other structures of this formula and put them higher, and DFT didn't calculate them, so one may still be lower."]}, "run_times": {"this_property": ["r²SCAN DFPT Γ-point phonons, permittivity and Born charges with their ground state (14 atoms, 5×5×5 k-mesh, further k-points of its own for the field's response): 59 s on 16 vCPUs (AMD EPYC).", "r²SCAN DFPT Raman tensors and χ⁽²⁾ with their ground state (14 atoms, 4×4×4 k-mesh, 6×6×6 k-mesh for the density and further k-points of its own for the field's response): 3.5 min on 16 vCPUs (AMD EPYC).", "Together these used 71 vCPU-minutes."]}}